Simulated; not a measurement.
{"formula": "LaYPdZn", "space_group": "Amm2", "property": "relaxed structure and formation energy", "method": {"name": "r²SCAN", "program": "dft", "known_error": "On alloys and other crystals with few anions or none in our tests, it missed measured formation enthalpies by 0.05 eV per atom and volumes by 1.5% on average. Its competing phases and elements may have used any of our builds. Put on one zero, their energies agreed within 0.13 meV per atom in nine of ten, but about one magnetic run in fifty ended in another state."}, "notes": ["A learned potential took the relaxation's first steps, and DFT finished it. No distortion of lower symmetry was looked for, except any that an order of spins or orbitals brings, so the crystal may be unstable against one.", "The hull is built from a list of measured and predicted phases of these elements, in the same method. Most of those were relaxed by a learned potential and then loosely by DFT, which in a few left the potential's cell as it was.", "In our tests the cohesive energies of 22 transition metals missed by 0.4 eV per atom on average, and a compound carries its elements' errors in proportion.", "The states at the Fermi level are averaged over about 0.1 eV.", "Our list of phases has no other structure of this formula, so none was compared."], "values": {"formation_energy_eV_per_atom": -0.568, "energy_above_hull_meV_per_atom": 57, "cohesive_energy_eV_per_atom": 3.97, "band_gap_eV": 0.0, "states_at_fermi_level_per_eV_per_atom": 0.99, "unenhanced_sommerfeld_coefficient_mJ_per_K2_per_mol_of_atoms": 2.34, "density_g_per_cm3": 6.69, "volume_Å3_per_atom": 24.8, "magnetic_order": "none", "dimensions_of_bonding": 3, "is_polar": true, "nearest_neighbours_Å": {"Pd–Zn": 2.78, "Y–Zn": 2.99, "La–Pd": 3.04}, "neighbours": {"La": "3 Pd (1 at 3.04 and 2 at 3.07 Å), 4 Zn at 3.15 Å, 6 Y (2 at 3.80 and 4 at 3.86 Å) and 2 La at 3.99 Å", "Y": "3 Zn (2 at 2.99 and 1 at 3.15 Å), 4 Pd at 3.13 Å and 6 La (2 at 3.80 and 4 at 3.86 Å)", "Pd": "2 Zn at 2.78 Å, 3 La (1 at 3.04 and 2 at 3.07 Å) and 4 Y at 3.13 Å", "Zn": "2 Pd at 2.78 Å, 3 Y (2 at 2.99 and 1 at 3.15 Å) and 4 La at 3.15 Å"}, "shortest_distances_of_other_pairs_Å": {"Y–Y": 3.99, "Pd–Pd": 3.99, "Zn–Zn": 3.99}, "lowest_mixture_of_other_formulas": [{"formula": "LaZn", "space_group": "Pm-3m", "share_of_atoms": 0.5, "formation_energy_eV_per_atom": -0.329, "structure_is_from": "the Materials Project"}, {"formula": "YPd", "space_group": "Cmcm", "share_of_atoms": 0.5, "formation_energy_eV_per_atom": -0.921, "structure_is_from": "the Materials Project"}], "energy_above_that_mixture_meV_per_atom": 57}, "structure": {"cell": {"a": 4.626, "b": 3.988, "c": 10.754}, "sites": [["La", "2a", 0, 0, 0], ["Y", "2b", 0.5, 0, 0.2802], ["Pd", "2a", 0, 0, 0.7168], ["Zn", "2b", 0.5, 0, 0.5728]], "relaxed_in": "r²SCAN", "before_relaxation": {"source": "a calculated one from the Alexandria database", "space_group": "Amm2", "cell": {"a": 4.626, "b": 3.964, "c": 10.898}, "sites": [["La", "2a", 0, 0, 0], ["Y", "2b", 0.5, 0, 0.2826], ["Pd", "2a", 0, 0, 0.7182], ["Zn", "2b", 0.5, 0, 0.5729]]}}, "notes_on_the_results": {"notes": ["The formation energy is relative to double hcp La, hcp Y (ferromagnetic in r²SCAN, unlike the real metal; the moments lower that metal by about 40 meV per Y atom), fcc Pd (ferromagnetic in r²SCAN, unlike the real metal; the moments lower that metal by about 10 meV per Pd atom) and hcp Zn.", "No lower state came from starting with parallel or opposed spins. The first, coarse run had moments, which died in the relaxation."]}, "run_times": {"relaxation_and_ground_state": ["The learned potential PET-MAD, first guess at the structure, which DFT may not use (4 atoms): 13 s on 4 vCPUs (AMD EPYC).", "r²SCAN single point, 13 runs: from 9 s (4 atoms, 384 k-points, light settings) to 49 s (8 atoms, 160 k-points, spin-polarised, light settings) on 4 vCPUs (AMD EPYC), summing to 4.3 min.", "r²SCAN single point, 2 runs (8 atoms, 192 k-points, spin-polarised, light settings): 15 to 17 s each on 16 vCPUs (AMD EPYC).", "r²SCAN relaxation, 3 runs (4 atoms): from 17 s (420 k-points, spin-polarised, 5 steps) to 28 s (2,058 k-points, 6 steps) on 16 vCPUs (AMD EPYC), summing to 70 s.", "r²SCAN single point with band energies (4 atoms, 480 k-points, bands at 358 k-points): 15 s on 4 vCPUs (AMD EPYC).", "Together these used 46 vCPU-minutes."]}}